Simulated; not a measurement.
{"step": "Al(CH3)3Cl* + MoCl3* → Al(CH3)2Cl* + Mo(CH3)Cl3*", "face": "Mo(111)", "about": "Part of a network of reactions for the thermal atomic layer deposition of Mo on itself. The slab was cut from the crystal at rev-vdW-DF2's lattice (a = 3.149 Å), and is 9.7 Å thick, with its lowest 50% of atoms held. In rev-vdW-DF2 its surface energy is 8% above that of the lowest face that was tried, (110). In rev-vdW-DF2's tests of this slab with Cl, CO and an adatom, a finer k-mesh than the energies' moved an energy of adsorption by up to 0.03 eV (1.5%), a wider cell (where the site was the same) by 0.010 eV (0.6%), and more held layers by 0.06 eV (3.7%), where the percentages are of those energies' mean size.", "method": "Plane-wave PAW DFT in our DFT code. rev-vdW-DF2 made the structures and vibrations, from starts that learned potentials proposed, and r²SCAN+rVV10, optB88-vdW and RPBE are single points on those structures. optB88-vdW is close kin to rev-vdW-DF2, so their agreement shows little, and RPBE has no dispersion, so it binds large fragments too weakly. A star marks what is adsorbed. Each fragment is alone in its cell on a clean face, where a film that grows is crowded and rough. Energies are electronic, with no zero-point energy unless they say so. The slab is Mo84, with its lowest 42 atoms held, in a cell of 1.20 nm² by 27.5 Å, with a dipole correction. Its k-mesh is 2×2 shifted for structures and 3×3 shifted for energies, which are extrapolated from a Gaussian smearing of 0.2 eV. Each energy had a search for lower electronic states. rev-vdW-DF2's also tested for a magnet, and the other methods have spin only where it found one. Wavenumbers are with the slab held still, so by the reduced mass the stretch of a bond to one of its atoms is too low, by up to about half where that atom is much the lighter. Reactants and products are each at their lowest found, and apart, from runs that aren't among those timed here. For a metal complex that any cycle doses, a whole silane, H2, O2, O3 and N2O, that is only among the forms in which it lands from the gas. Atoms count as bonded within 1.22 times the sum of their covalent radii plus 0.1 Å, and hollows of different stacking aren't told apart.", "search": "The learned potential PET-MAD began 36 scans and 80 guesses with the bonds half made, and refined the lowest. Another learned potential climbed from 32 copies of the lowest tops. A second search began from a low pose of Al(CH3)3Cl* that DFT had relaxed. DFT tried 1 of the lowest paths, and a lower one may exist. Moves between sites and conformers are taken to be faster than the step. One calculator jumped between all these structures, which is the likely cause of any warning on its trajectory's energy.", "known_errors": ["Against 15 barriers of small molecules on Ru, Rh, Ir and NiAl, derived from measurements (three are those of functionals that match molecular beams, one of them RPBE), the mean absolute error was 0.41 eV (46% of the mean size) in rev-vdW-DF2, 0.50 (55%) in r²SCAN+rVV10, 0.35 (39%) in optB88-vdW and 0.16 (18%) in RPBE. On average rev-vdW-DF2 put the 7 from the gas 0.56 eV (77%) too low, the 5 splittings on the surface 0.29 eV (31%) too low and the 3 recombinations 0.28 eV (22%) too high. In rev-vdW-DF2, 29 differences between them of over 0.2 eV (0.87 on average) were 58% off, and 86% had the right sign. So rev-vdW-DF2 missed our pass mark (0.2 eV and 25%, with differences under 50% off and 85% right in sign). RPBE met it. Trends between faces are barely tested. No measured case had a halogen, a precursor or a large ligand, or was on Mo or a silicide.", "In all 26 whole reactions that were checked against tabulated enthalpies (of metal halides, carbonyls and RuO₄), all four methods put the way from the gaseous precursor to the film too far uphill, by a mean 1.6 to 1.9 eV a molecule (47% to 57% of the mean size). Their spread doesn't show this error, and how it's shared among the steps is unknown.", "A random 162 steps were searched again on PET-MAD alone, about three times as hard and from another seed. In rev-vdW-DF2 its top was over 0.1 eV lower (about 14% of a typical barrier) in 24, and that much higher in 11. Only 10 of the lower ones were converged saddles that lead to the products, and those were at most 0.5 eV lower.", "As a test of the program alone, VASP made r²SCAN+rVV10 single points on the same structures for 1099 steps of smaller fragments without spin. Its barriers differed from our DFT code's by a mean 0.004 eV (0.6% of their mean size), and by at most 0.03."], "outcome": "On the lowest proposed path DFT couldn't converge this step's saddle, so the barrier is only an estimate, which may be too high or too low. The top is no stationary point: DFT relaxed it with its reacting coordinates held where PET-MAD's path was highest, and with springs on any other bond within the adsorbate that was about to part. Its distances from the slab were held too, as a first relaxation slid away from that point or was otherwise unsound. ", "reaction_energy_eV": {"rev-vdW-DF2": -0.91, "r²SCAN+rVV10": -1.16, "optB88-vdW": -0.7, "RPBE": -0.4, "range": "0.76 eV, 96% of their mean size (0.46 eV without RPBE)", "signs": "agree"}, "in_rev-vdW-DF2": {"apart": {"Al(CH3)3Cl*": "Al to 3 Mo; C to 1 Mo (×2); H to 1 Mo; Cl to 1 Mo", "MoCl3*": "Mo to 7 Mo; Cl to 1 Mo (×3)", "Al(CH3)2Cl*": "Al to 7 Mo; C to 1 Mo (×2); Cl to 1 Mo", "Mo(CH3)Cl3*": "Mo to 7 Mo; C to 2 Mo; H to 1 Mo; Cl to 1 Mo; Cl to 2 Mo (×2)"}, "at_the_top": {"bonds_to_the_slab_Å": {"C2–Mo(s)": [2.4], "H5–Mo(s)": [2.05], "C6–Mo(s)": [2.56], "H7–Mo(s)": [2.14], "Cl14–Mo(s)": [2.47], "Mo15–Mo(s)": [2.38, 2.49, 2.68, 3.2], "Cl16–Mo(s)": [2.5, 2.62], "Cl17–Mo(s)": [2.42], "Cl18–Mo(s)": [2.56]}, "own_bonds_Å": {"Al1–C2": 2.11, "Al1–C6": 2.0, "Al1–C10": 1.97, "Al1–Cl14": 2.42, "Mo15–Cl16": 2.52, "Mo15–Cl17": 2.62, "Mo15–Cl18": 2.52}, "bader_charge_e": -1.86, "bader_charges_e": {"Al1": 2.27, "C2": -0.77, "C6": -0.73, "C10": -0.69, "Cl14": -0.73, "Mo15": 0.59, "Cl16": -0.62, "Cl17": -0.6, "Cl18": -0.61}, "work_function_eV": {"clean": 4.27, "with_it": 4.59}, "d_band_centre_of_the_bonded_atoms_when_clean_eV": -0.14, "largest_move_of_a_slab_atom_Å": 0.28}}, "run_times": ["a search for a fragment's poses with the learned potential PET-MAD (98 atoms): 675 s on 16 vCPUs (Intel Xeon).", "a search for a step's saddles with the learned potential PET-MAD, 2 runs (102 atoms): 3,999 to 4,238 s each on 16 vCPUs (Intel Xeon).", "rev-vdW-DF2 search for a saddle and its ends in our DFT code, with the learned potential PET-MAD choosing the steps (102 atoms): 2,909 s on 16 vCPUs (AMD EPYC).", "rev-vdW-DF2 relaxation of a slab in our DFT code (84 atoms): 71 s on 16 vCPUs (Intel Xeon).", "rev-vdW-DF2 single point on a slab in our DFT code, with a search for lower electronic states, 3 runs (84 to 102 atoms): 73 to 877 s each on 16 vCPUs (AMD EPYC, Intel Xeon).", "r²SCAN+rVV10 single point on a slab in our DFT code, with a search for lower electronic states, 2 runs (84 to 102 atoms): 220 to 324 s each on 16 vCPUs (AMD EPYC, Intel Xeon).", "optB88-vdW single point on a slab in our DFT code, with a search for lower electronic states, 2 runs (84 to 102 atoms): 70 to 151 s each on 16 vCPUs (AMD EPYC).", "RPBE single point on a slab in our DFT code, with a search for lower electronic states, 2 runs (84 to 102 atoms): 80 to 273 s each on 16 vCPUs (AMD EPYC, Intel Xeon).", "searches for saddles and their ends with a learned potential, and not DFT (102 atoms): 16 s on one shared H100.", "rev-vdW-DF2 relaxation of a held top in our DFT code, with the learned potential PET-MAD choosing the steps (102 atoms): 273 s on 16 vCPUs (AMD EPYC).", "rev-vdW-DF2 force constants of an adsorbate by finite differences in our DFT code, 3 runs (102 atoms): 682 to 1,035 s each on 16 vCPUs (AMD EPYC, Intel Xeon)."]}